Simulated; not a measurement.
{"formula": "MnPtRhO6", "space_group": "P-31c", "property": "orbital make-up of the electronic states", "method": {"name": "r²SCAN, with Löwdin's projections of the states", "program": "our DFT code", "known_error": "In our tests on 61 crystals, our DFT code and VASP agreed within 0.05 eV on a centre and 1 point on a share nine times in ten, but another choice of orbitals often changes a share by 10 to 60% of itself, and typically moves a centre by 0.1 eV, or by 0.3 for an early metal's d and 0.7 for a metal's p."}, "notes": ["Our DFT code projects the states on free atoms' orbitals, made orthogonal by Löwdin's method, and our own script averages over energy, so counts and shares are approximate.", "A shell's centre is the mean energy of the middle 80% of its filled states, over all its element's atoms, and its marks are the means around their 10% and 90% points. Its count includes its share of the bonds, so a formally empty shell has one too.", "What a shell has below the lowest energy that is counted, as in the 2s bands of N, O and F, is left out, so its count can be short.", "Energies are from the Fermi level, and states are counted down to −12 eV. A shell may have gaps between its marks, so its centre is a mean and needn't be a level. Weight in a distant band can pull a mark far out, and the centre too.", "Densities of states are of both spins, and are converged to about 5%, except beside narrow peaks and in dips. Those at the Fermi level are averaged over about 0.1 eV, so beside a steep edge they take in its tail.", "The rest of the states lies in shells that aren't named, such as most elements' outer s, or in no orbital, as between the atoms. Most metals' empty p shells aren't projected on, so their neighbours' counts and shares take in part of that weight.", "These states are calculated without spin–orbit coupling, which would split Pt 5d.", "The remaining notes are on the crystal's structure and ground state.", "Without a U, r²SCAN can turn an insulating oxide or halide with moments into a metal.", "The magnetic orders were compared without spin–orbit coupling, which is strong on Rh, and can change which is lowest.", "r²SCAN can give a metal moments that are too large, or that the real one lacks, and can choose the wrong order."], "caution": "The crystal's structure or ground state is in some doubt; see the notes after the results.", "structure": {"cell": {"a": 4.975, "c": 8.348}, "sites": [["Mn", "2b", 0, 0, 0], ["Pt", "2c", "1/3", "2/3", 0.25], ["Rh", "2d", "2/3", "1/3", 0.25], ["O", "12i", 0.0019, 0.3331, 0.6197]], "relaxed_in": "r²SCAN", "starting_structure": "a calculated one from the Alexandria database"}, "values": {"filled_shells": {"Mn 3d": {"electrons_per_atom": 4.9, "centre_eV": -3.92, "lower_mark_eV": -7.0, "upper_mark_eV": -1.3}, "Pt 5d": {"electrons_per_atom": 7.5, "centre_eV": -4.66, "lower_mark_eV": -7.6, "upper_mark_eV": -0.9}, "Rh 4d": {"electrons_per_atom": 7.0, "centre_eV": -3.39, "lower_mark_eV": -7.2, "upper_mark_eV": -0.4}, "O 2p": {"electrons_per_atom": 4.8, "centre_eV": -4.34, "lower_mark_eV": -7.4, "upper_mark_eV": -1.0}}, "states_at_the_fermi_level_per_eV_per_atom": 0.36, "mean_states_per_eV_per_atom_in_ranges_from_the_fermi_level": {"−1.5 to 0 eV": 0.64, "−0.3 to 0 eV": 0.55, "0 to 0.3 eV": 0.34, "0 to 1.5 eV": 0.3}, "shares_at_the_fermi_level_percent": {"O 2p": 49, "Rh 4d": 34, "Pt 5d": 11, "Mn 3d": 4, "the rest": 2}, "states_at_the_fermi_level_per_eV_per_atom_of_its_element": {"Mn 3d": 0.13, "Pt 5d": 0.35, "Rh 4d": 1.1, "O 2p": 0.26}}, "ground_state": {"method": "r²SCAN", "program": "our DFT code", "energy_above_hull_meV_per_atom": 169, "magnetic_order": "ferrimagnetic"}, "notes_on_the_results": {"notes": ["Within 1.5 eV of the Fermi level the density of states, per eV and atom and averaged over about 0.1 eV, is highest (0.79) at −0.50 eV. Unaveraged, it is under 0.002, as in a gap or a very light band, from about +0.37 to +0.62 eV.", "The remaining notes are on the crystal's structure and ground state.", "The Mn ions lie on a symmetry axis and, by a rough count from the net moment, may have their d level partly filled. Uniform strains that split it led to no clearly lower state, but no run started from a Jahn–Teller distortion that alternates from ion to ion. So r²SCAN could have missed a gap that needs such a distortion, or an order of the orbitals or charges."]}, "run_times": {"this_property": ["Our DFT code, r²SCAN single point with density of states (18 atoms, 320 k-points, 1,800-point k-mesh for the density of states, spin-polarised): 73 s on 16 vCPUs (AMD EPYC)."]}}